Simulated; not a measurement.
{"formula": "Ag2MgGeTe4", "space_group": "I-42m", "property": "Raman spectrum", "method": {"name": "harmonic modes at Γ, from force constants by displacements in r²SCAN+rVV10, and Born charges and Raman tensors by perturbation theory in r²SCAN, with Placzek's formula for a powder's areas at 532 nm and 300 K, off resonance", "program": "The DFT code, with our own scripts for the modes, their symmetries and their areas", "known_error": "In our tests on 40 insulators, half of 110 measured Raman lines were met within 1.4%, and nine in ten within 7%."}, "notes": ["Strongest means of largest area. Widths aren't calculated, and a narrow line may stand taller.", "Only a few kinds of bond are examined in naming a mode's motion, so it may also stretch others.", "Stability away from Γ wasn't calculated.", "The values leave out spin–orbit coupling.", "The remaining notes are on the crystal's structure and ground state.", "The ground state's two gaps alone don't show whether spin–orbit coupling has inverted the bands.", "r²SCAN+rVV10 puts Cu's and Ag's filled d levels too high, so such a compound's gap is typically 0.6 to 1.1 eV too narrow, and can close.", "With spin–orbit coupling a gap in r²SCAN+rVV10 is usually too narrow, unless the bands are inverted, so it needn't be nearer the real one than the gap without."], "caution": "Some of these results are doubtful; see the notes after them.", "structure": {"cell": {"a": 6.314, "c": 12.623}, "sites": [["Ag", "4d", 0, 0.5, 0.25], ["Mg", "2a", 0, 0, 0], ["Ge", "2b", 0, 0, 0.5], ["Te", "8i", 0.2353, 0.2353, 0.3769]], "relaxed_in": "r²SCAN+rVV10", "starting_structure": "a calculated one, made by putting other elements into a structure from the Materials Project or the Crystallography Open Database and relaxing it with the learned potential PET-OMat"}, "values": {"lines_allowed_by_symmetry": 14, "strongest_line_cm-1": null, "strongest_line_percent_of_area": null, "strongest_line_efficiency_1e-9_per_cm_per_sr": null, "total_efficiency_1e-9_per_cm_per_sr": null, "lines": [{"frequency_cm-1": 27, "symmetry": "E", "area_percent_of_strongest": null, "kinetic_energy_and_motion": "Te 57%, Ag 30%"}, {"frequency_cm-1": 34, "symmetry": "B1", "area_percent_of_strongest": null, "kinetic_energy_and_motion": "Ag 68%, Te 32%"}, {"frequency_cm-1": 55, "symmetry": "E", "area_percent_of_strongest": null, "kinetic_energy_and_motion": "Ag 52%, Te 39%"}, {"frequency_cm-1": 74, "symmetry": "B2", "area_percent_of_strongest": null, "kinetic_energy_and_motion": "Te 70%, Ge 16%"}, {"frequency_cm-1": 114, "symmetry": "B2", "area_percent_of_strongest": null, "kinetic_energy_and_motion": "Ag 74%, Te 23%; stretches Ag–Te"}, {"frequency_cm-1": 120, "symmetry": "A1", "area_percent_of_strongest": null, "kinetic_energy_and_motion": "Te 100%"}, {"frequency_cm-1": 125, "symmetry": "E", "area_percent_of_strongest": null, "kinetic_energy_and_motion": "Ag 50%, Te 44%; stretches Ag–Te"}, {"frequency_cm-1": 138, "symmetry": "E", "area_percent_of_strongest": null, "kinetic_energy_and_motion": "Te 57%, Ag 42%; stretches Ag–Te"}, {"frequency_cm-1": 138, "symmetry": "A1", "area_percent_of_strongest": null, "kinetic_energy_and_motion": "Te 100%"}, {"frequency_cm-1": 157, "symmetry": "B1", "area_percent_of_strongest": null, "kinetic_energy_and_motion": "Te 68%, Ag 32%; stretches Ag–Te"}, {"frequency_cm-1": 209, "symmetry": "E", "area_percent_of_strongest": null, "kinetic_energy_and_motion": "Ge 66%, Te 31%; stretches Ge–Te"}, {"frequency_cm-1": 209, "symmetry": "B2", "area_percent_of_strongest": null, "kinetic_energy_and_motion": "Ge 48%, Te 32%, Mg 20%; stretches Ge–Te"}, {"frequency_cm-1": 228, "symmetry": "E", "area_percent_of_strongest": null, "kinetic_energy_and_motion": "Mg 85%"}, {"frequency_cm-1": 252, "symmetry": "B2", "area_percent_of_strongest": null, "kinetic_energy_and_motion": "Mg 62%, Ge 25%"}], "optical_modes_by_where_symmetry_allows_them": {"Raman": "2A1 + 2B1", "Raman and infrared": "4B2 + 6E", "neither Raman nor infrared": "A2"}, "mean_electronic_permittivity": 10.22}, "ground_state": {"method": "r²SCAN+rVV10", "program": "dft", "energy_above_hull_meV_per_atom": 37, "magnetic_order": "none"}, "notes_on_the_results": {"notes": ["In r²SCAN+rVV10 the least direct gap is only 0.35 eV, under our limit of 0.7 eV, below which a response of third order depends strongly on the gap, and may not be converged. So the lines' areas are unsettled, and nothing that rests on them counts as a value.", "Its lines under 50 cm⁻¹ aren't counted among the strongest, in the shares or in the efficiencies. They lie close to the laser's own line, and their areas go nearly as the inverse square of an unsure frequency. As calculated, and in percent of the strongest line above 50 cm⁻¹, those areas are 9 at 27 and 3 at 34 cm⁻¹.", "By the unsettled areas, the line of largest area above 50 cm⁻¹, at 138 cm⁻¹ and of symmetry A1, has an efficiency of 119888 × 10⁻⁹ per cm and steradian, and 79% of the area of all the transverse lines above 50 cm⁻¹. Together, they have 152568 × 10⁻⁹ per cm and steradian.", "In the vibration at 138 cm⁻¹, with the largest move of an atom taken as 0.1 Å, the first-order changes of length include +0.10 Å for Ge–Te (2.61 Å long) and −0.05 Å for Ag–Te (2.75 Å long).", "With a least direct gap of only 0.35 eV in r²SCAN+rVV10, the Raman strengths are rough, and in our test a gap of 1.2 eV gave ZnO the wrong strongest line. They grow fast as a gap narrows, so any error in the gap shows in them, and a laser of 2.33 eV that is near the real gap, or above it, gives other strengths, by resonance.", "Polar modes are given at their transverse frequencies, with only the Raman area that is scattered within about 15 cm⁻¹ of those. Their longitudinal and oblique waves scatter at other frequencies, up to 260 cm⁻¹, and are left out of the lines, the total and the shares."]}, "run_times": {"this_property": ["r²SCAN+rVV10 finite-difference Γ-point phonons with their ground state (8 atoms, 147 k-points): 73 s on 16 vCPUs (AMD EPYC).", "r²SCAN DFPT permittivity and Born charges with their ground state (8 atoms, 147 k-points, further k-points of its own for the field's response): 37 s on 16 vCPUs (AMD EPYC).", "r²SCAN DFPT Raman tensors and χ⁽²⁾ with their ground state (8 atoms, 4×4×4 k-mesh, 7×7×7 k-mesh for the density and further k-points of its own for the field's response): 18 min on 16 vCPUs (AMD EPYC).", "Together these used 5.2 vCPU-hours."]}}